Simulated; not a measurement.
{"formula": "InCl", "space_group": "P2_13", "property": "the gap in a hybrid made for molecules, with unscreened exchange at long range", "method": {"name": "a long-range corrected hybrid, starting from the crystal as relaxed in r²SCAN+rVV10", "program": "dft", "settings": {"hybrid": "LC-wPBE"}, "run_in": "LC-ωPBE", "as_run": ["The DFT code calculated the crystal as relaxed in r²SCAN+rVV10, with no atom moved, in LC-ωPBE, which has no exact exchange at short range and 100% at long range, on PBE."], "in_general": "CAM-B3LYP (Yanai et al., 2004) and LC-ωPBE (Vydrov and Scuseria, 2006) lack a crystal's screening. Spin–orbit coupling and zero-point motion are left out. Allowing for those, in our tests CAM-B3LYP's gaps were 1 to 3 eV too wide in semiconductors and main-group oxides, and LC-ωPBE's 4 to 5, reaching 5 and 7 with partly filled d shells. CAM-B3LYP was within about 1 eV in alkali halides and alkaline-earth fluorides. The DFT code gives the levels and the moments. Our own scripts find the band edges, taking levels between the k-mesh's points from a like hybrid of shorter range."}, "notes": ["The DFT code calculated the crystal as relaxed in r²SCAN+rVV10, with no atom moved, in LC-ωPBE, which has no exact exchange at short range and 100% at long range, on PBE."], "structure": {"cell": {"a": 12.148}, "sites": [["In", "4a", 0.0337, 0.0337, 0.0337], ["In", "4a", 0.4642, 0.4642, 0.4642], ["In", "12b", 0.0318, 0.7488, 0.7832], ["In", "12b", 0.0287, 0.7517, 0.285], ["Cl", "4a", 0.2068, 0.2068, 0.2068], ["Cl", "4a", 0.8025, 0.8025, 0.8025], ["Cl", "12b", -0.0055, 0.3041, 0.9433], ["Cl", "12b", 0.0156, 0.3054, 0.4393]], "relaxed_in": "r²SCAN+rVV10", "starting_structure": "a measured one from the Crystallography Open Database"}, "values": {"band_gap_by_LC-ωPBE_in_eV": 6.77}, "notes_on_the_results": {"notes": ["Band gap (LC-ωPBE): 6.77 eV, indirect, from a point near k = (0.25, 0.19, 0) to a point near k = (0.28, 0, 0.06). At their nearest, the two edges' k-points lie 0.11 Å⁻¹ apart. The least direct gap is 6.79 eV, at a point near k = (0.25, 0, 0.19). r²SCAN+rVV10's own gap is 2.24 eV, and its least direct gap is 2.25 eV. Here k is in the reciprocal axes of the conventional cell."]}, "run_times": {"this_calculation": ["LC-ωPBE single point (64 atoms, 4 k-points): 5.2 min on 32 vCPUs (AMD EPYC).", "The DFT code, double-range-separated hybrid single point with band energies (64 atoms, 4 k-points, bands at 3 k-points): 8.9 min on 32 vCPUs (AMD EPYC).", "Together these used 7.5 vCPU-hours."]}}